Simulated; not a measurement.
{"formula": "La2Fe2Si2B", "space_group": "C2/m", "property": "altermagnetism and spin splitting", "method": {"name": "r²SCAN", "program": "dft", "known_error": "Its classing of a given order agreed with a second analysis for all 137 antiferromagnets in our tests, so it is as sure as the calculated order and structure."}, "notes": ["The remaining notes are on the crystal's structure and ground state.", "r²SCAN puts the magnetic metals Cr, Fe and Co too low in energy beside many of their compounds, so one that has been made can seem unstable, most of all where that element is among its competing phases.", "r²SCAN can give a metal moments that are too large, or that the real one lacks, and can choose the wrong order."], "values": {"is_altermagnet": false, "largest_spin_moment_within_a_sphere_μB": 1.37}, "structure": {"cell": {"a": 11.217, "b": 4.155, "c": 7.269, "beta": 129.72}, "sites": [["La", "4i", 0.4425, 0, 0.6969], ["Fe", "4i", 0.1999, 0, 0.0883], ["Si", "4i", 0.1912, 0, 0.7624], ["B", "2a", 0, 0, 0]], "relaxed_in": "r²SCAN", "starting_structure": "a guess, made by putting other elements into a structure that a learned potential had relaxed, and scaling its cell"}, "ground_state": {"method": "r²SCAN", "program": "dft", "energy_above_hull_meV_per_atom": 101, "magnetic_order": "antiferromagnetic"}, "notes_on_the_results": {"notes": ["In the calculated order, spins are opposed in all of the Fe–Fe pairs at 3.01 Å and in all at 3.79 Å. The real crystal's pattern can be another.", "It isn't an altermagnet, since an inversion takes one spin's atoms to the other's, which makes the two spins' bands the same at every k-point. None of the orders that were searched is one."]}}